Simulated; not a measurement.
{"formula": "CaZnOS", "space_group": "P6_3mc", "property": "point defect", "of": {"defect": "La on Ca's site"}, "method": {"name": "HSE06 supercell at one k-point, with the atoms held where r²SCAN left them after a search in PBEsol, and corrected for its size", "program": "VASP 6.6.1, with our DFT code for the band gap and the permittivities, and pydefect 0.10.1 for the correction"}, "notes": ["Charges from +1 to −1 were calculated, in a supercell of 56 atoms whose images lie 9.9 Å apart. There, at one mean-value k-point, away from Γ, VASP relaxed ten defect structures with PBEsol, and then, with r²SCAN, the best at each charge that the defect held. A relaxation stops, often at its first step in the second functional, once it is predicted to gain under 4 meV more in the first or 8 meV in the second, and that gain is counted. One that runs out of steps may have up to 50 meV left. The size correction (after Kumagai and Oba) uses a static permittivity of 10.3.", "Only the nearest neighbours are listed, so longer bonds may be left out.", "The remaining notes are on the crystal's structure and ground state.", "The gap in r²SCAN is typically 20 to 30% too narrow, by our tests."], "caution": "Some of these results are doubtful; see the notes after them.", "values": {"host_band_gap_eV": 4.04, "stable_charges": [1, 0], "transition_levels": [{"charges": "+1/0", "above_valence_band_eV": 4.0, "below_conduction_band_eV": 0.04, "kind": "shallow donor"}]}, "structure": {"cell": {"a": 3.75, "c": 11.333}, "sites": [["Ca", "2b", "1/3", "2/3", 0], ["Zn", "2a", 0, 0, 0.229], ["O", "2a", 0, 0, 0.0616], ["S", "2b", "1/3", "2/3", 0.3107]], "relaxed_in": "r²SCAN", "starting_structure": "a calculated one from the Materials Project"}, "ground_state": {"method": "r²SCAN", "program": "our DFT code", "energy_above_hull_meV_per_atom": 5, "magnetic_order": "none"}, "notes_on_the_results": {"notes": ["VASP then ran HSE06 on three of the defect's structures and on the perfect cell, with the atoms held. Those are the states that were stable in r²SCAN or might become so, with any other spin that lay lowest in PBEsol but that neither of the two could hold, and the hybrid hasn't tested any other charge. The valence-band top is the perfect cell's highest level, moved by r²SCAN's step from its k-point to the true top, and the gap of 4.0 eV is HSE06's by our DFT code.", "As the Fermi level rises through the gap, the defect's charge goes from +1 to 0. (+1/0) is shallow: no deeper state of its electron was found, and a hydrogen-like model with a calculated band mass of 0.29 free-electron masses binds it by roughly 0.037 eV. No negative state was found to be stable in the gap (though the crossing (+1/−1) lies only 0.01 eV inside the conduction band).", "Counting from the valence-band top, the study from r²SCAN's energies, in the same gap, has (+1/−1) at 3.94 eV.", "At a charge of +1, it has 3 O at 2.29 Å and 3 S at 3.12 Å, where Ca had 3 O at 2.28 Å and 3 S at 3.05 Å.", "Where La has a partly filled d or f shell, its levels are less sure, since its structures and spins come from semilocal functionals, and a hybrid too can misplace such a shell. At a charge of −1 the extra electrons spread widely from each of the search's usual starting structures that settled in PBEsol, whose conduction band lies too low. So three distorted starting structures were relaxed again at a k-point where that band lies 0.74 eV higher. The lowest structure that kept those electrons localised was relaxed in r²SCAN at the usual k-point, and kept them there too.", "A shallow level's depth isn't the hybrid's own, since the model takes its mass and permittivity from the study in r²SCAN. HSE06 often makes so wide a gap too narrow, by a few tenths of an eV or, in the widest, by over 2 eV, so levels may lie further from one edge or both than is given, and one just inside the true gap may be missed."], "on_the_method": {"known_error": "Twenty donors' levels were 0.13 eV from measured ones on average, but the eight deeper than 0.1 eV were 0.3 off and the worst 1.2."}}, "run_times": {"this_property": ["Our DFT code, r²SCAN single point (8 atoms, 72 k-points): 8 s on 4 vCPUs (Intel Xeon Platinum 8223CL).", "Our DFT code, HSE06 single point (8 atoms, 50 k-points): 16 s on 16 vCPUs (Intel Xeon).", "Our DFT code, r²SCAN single point with band energies (8 atoms, 192 k-points, bands at 4 k-points): 11 s on 4 vCPUs (Intel Xeon).", "Our DFT code, r²SCAN DFPT Γ-point phonons, permittivity and Born charges with their ground state (8 atoms, 72 k-points, further k-points of its own for the field's response): 42 s on 4 vCPUs (AMD EPYC).", "pydefect, finite-size charge corrections, 17 runs: 2 to 4 s each on 4 vCPUs, summing to 43 s.", "Its runs, timed or not, include those on the perfect crystal, and the semilocal search for the defect's structures."]}}